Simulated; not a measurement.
{"step": "Ga• + H₂ → Ga–H + H", "site": "a dangling bond on Ga, backed by two As and one O", "place": "0.8 Å into the GaAs from interface 1, the upper cation-terminated (001) face of GaAs under Al₂O₃", "stack": "Al₂O₃ on Ga-terminated GaAs(001)", "series": ["a molecule that passivates one dangling bond and frees an H atom (at H115, a dangling bond on Ga, backed by two As and one O) in a stack of Al₂O₃ on Ga-terminated GaAs(001), by the molecule", "the step X• + H₂ → X–H + H (X is the site's own atom), at the dangling bonds in a stack of Al₂O₃ on Ga-terminated GaAs(001)"], "model": "The clean cell has 257 atoms and is 11.3 × 11.3 Å in the plane. It repeats 18 Å of GaAs and 13 Å of amorphous Al₂O₃, with no vacuum. The cell is a periodic stack of 18 Å of GaAs(001), at its own r²SCAN lattice in the plane, and 13 Å of amorphous Al₂O₃, of about 3.2 g/cm³. The channel's two faces have 31 Ga–O and 2 Ga–H bonds. The film has just enough oxygen to close every shell. The learned potentials NEP89 and PET-MAD melted the film and cooled it over about 140 ps, with restraints that kept the faces' chosen bonds, the layers and a small dipole, and kept it from crystallising. It was chosen from several such quenches for a clean gap and a weak field in the channel, in r²SCAN. r²SCAN made and undid 24 defects in it, to let it settle, and relaxed its atoms and its period. A real interface has many local structures, and this is only one model.", "method": "Plane-wave PAW DFT in our DFT code, with waves that fade out about a cutoff of 510 eV and end at 561, the one k-point (¼, ¼, ¼) and 0.01 eV of Gaussian smearing. A model of springs sketched routes for this step, with its possible partners and the sides from which they meet. A learned potential followed those, and proposed 2 routes. The meta-GGA r²SCAN took a single point at each one's top, and relaxed the ends of each, with all atoms free in a fixed lattice. It ran a climbing-image nudged elastic band of five inner images on 1 of them. The screened hybrid HSE06 then relaxed that route's ends and band again. The values in the double range-separated hybrid HISS and the long-range corrected hybrid LC-ωPBE are single points on HSE06's structures. The values in r²SCAN+rVV10 and the GGA RPBE are single points on r²SCAN's structures. The periodic images of each stage's fitted dipole are removed by this study's own model of layered dielectrics. Every functional's start, top and end were solved with a search for lower electronic states. This is one step at one site of one model, and another mechanism can be lower. The energies have no vibrations, tunnelling or temperature.", "known_errors": "Against 10 measured activation energies of H₂'s reaction with dangling bonds and of the H's loss, with zero-point terms, HSE06 was 0.35 eV off on average (16% of their size). That missed our marks, but beat predicting no change between like cases. The others' mean misses were: HISS 0.36 eV (17%), r²SCAN 0.39 eV (18%). At the Si and Ge of a channel, its barriers counted from H₂ in the gas were on average 0.33 eV too low (21%), and its energies to free an H atom 0.48 eV too high (18%). Some of the measured barriers count from H₂ dissolved in the oxide, which could move that first error by 0.1 eV (6%) either way. Those are all in Si, SiGe, SiC or SiO₂, and no other material's, passivant's or step's energy was checked. In 162 cases drawn at random, a wider search from another seed found a top over 0.1 eV lower in r²SCAN for 11, by up to 1.05 eV (65% of its barrier). In 124 cases, VASP's r²SCAN barrier on the same structures differed by 0.01 eV on average (0.9%). A site alone was relaxed once from the clean stack's structure, with no search for lower forms. ", "notes": ["In HSE06 and r²SCAN the H that is given off ends bonded to As90 and Ga98, and not as a free atom.", "In r²SCAN the start's H₂ is stretched, so it is bound to the site and not free."], "conventions": "The reaction energy is the end's less the start's. Each is this route's own local minimum, with the reactants or the products side by side, and their lowest form can lie well under it. Atoms keep their numbers in the clean stack, but for added ones and the site's own H, which follow those, and z runs across the layers. Each near atom is given in one periodic image, so a bond may cross the cell's edge. An IAO charge is an atom's charge in our DFT code's intrinsic atomic orbitals.", "bonds_in_HSE06": {"broken": ["As90–Ga98", "H258–H259"], "formed": ["As90–H259", "Ga98–H259", "Ga103–H258"]}, "barrier_eV": {"HSE06": 0.72, "HISS": 0.8, "LC-ωPBE": 0.81, "r²SCAN": 0.67, "r²SCAN+rVV10": 0.67, "RPBE": 0.7}, "reverse_barrier_eV": {"HSE06": 0.85, "HISS": 1.05, "LC-ωPBE": 1.2, "r²SCAN": 0.81, "r²SCAN+rVV10": 0.78, "RPBE": 0.59}, "reaction_energy_eV": {"HSE06": -0.13, "HISS": -0.25, "LC-ωPBE": -0.39, "r²SCAN": -0.14, "r²SCAN+rVV10": -0.12, "RPBE": 0.11}, "eV over the neutral dangling bond alone and H₂ in the gas": {"start": {"HSE06": 0.52, "HISS": 0.48, "LC-ωPBE": 0.5, "r²SCAN": 0.45, "r²SCAN+rVV10": 0.35, "RPBE": 0.83}, "top": {"HSE06": 1.24, "HISS": 1.27, "LC-ωPBE": 1.31, "r²SCAN": 1.12, "r²SCAN+rVV10": 1.02, "RPBE": 1.53}, "end": {"HSE06": 0.39, "HISS": 0.22, "LC-ωPBE": 0.11, "r²SCAN": 0.31, "r²SCAN+rVV10": 0.24, "RPBE": 0.94}}, "eV over the neutral passivated site alone and a free H atom": {"start": {"HSE06": -0.88, "HISS": -0.82, "LC-ωPBE": -0.69, "r²SCAN": -1.04, "r²SCAN+rVV10": -1.1, "RPBE": -0.88}, "top": {"HSE06": -0.16, "HISS": -0.02, "LC-ωPBE": 0.12, "r²SCAN": -0.37, "r²SCAN+rVV10": -0.43, "RPBE": -0.18}, "end": {"HSE06": -1.01, "HISS": -1.07, "LC-ωPBE": -1.08, "r²SCAN": -1.18, "r²SCAN+rVV10": -1.22, "RPBE": -0.77}}, "reaction_energy_between_the_separated_parts_eV": {"HSE06": 1.4, "HISS": 1.29, "LC-ωPBE": 1.19, "r²SCAN": 1.49, "r²SCAN+rVV10": 1.45, "RPBE": 1.71}, "agreement_of_the_functionals": {"spread_of_the_barrier": "0.14 eV, or 19% of HSE06's barrier", "all_give_the_reaction_energy_one_sign": false}, "paths": {"HSE06": {"distance_along_it_angstrom": [0.0, 0.46, 1.04, 1.53, 2.11, 2.83, 3.35], "uncorrected_energy_eV": [0.0, 0.04, 0.22, 0.72, 0.29, -0.08, -0.13], "lengths_angstrom": {"As90–Ga98": [2.63, 2.65, 2.7, 2.8, 3.06, 3.37, 3.43], "As90–H259": [2.74, 2.69, 2.61, 2.46, 2.3, 2.14, 1.9], "Ga98–H259": [2.72, 2.61, 2.27, 1.87, 1.64, 1.59, 1.64], "Ga103–H258": [2.3, 2.17, 2.02, 1.7, 1.59, 1.58, 1.59], "H258–H259": [0.77, 0.78, 0.8, 1.35, 2.02, 2.75, 3.1]}}, "r²SCAN": {"distance_along_it_angstrom": [0.0, 0.56, 1.07, 1.54, 2.19, 2.86, 3.38], "uncorrected_energy_eV": [0.0, 0.06, 0.23, 0.67, 0.21, -0.09, -0.14], "lengths_angstrom": {"As90–Ga98": [2.63, 2.66, 2.71, 2.81, 3.1, 3.37, 3.43], "As90–H259": [2.77, 2.7, 2.65, 2.5, 2.3, 2.17, 1.9], "Ga98–H259": [2.74, 2.55, 2.23, 1.84, 1.62, 1.58, 1.64], "Ga103–H258": [2.26, 2.12, 1.99, 1.69, 1.57, 1.58, 1.58], "H258–H259": [0.78, 0.79, 0.81, 1.34, 2.11, 2.76, 3.11]}}}, "hydrogen's_vibrations_in_r²SCAN": {"moving_atoms_with_all_others_held": ["H258", "H259"], "harmonic_modes_per_cm": {"start": [388, 486, 510, 605, 827, 3687], "top": ["1103i", 516, 686, 764, 1037, 1229], "end": [408, 624, 626, 700, 1387, 1760], "H₂ in the gas": [4437]}, "zero_point_energy_to_add_eV": {"barrier": {"H": -0.141, "D": -0.1}, "top_over_H₂_in_the_gas": {"H": -0.01, "D": -0.01}, "reverse_barrier": {"H": -0.079, "D": -0.056}, "reaction_energy": {"H": -0.062, "D": -0.044}}}, "rates": {"about": "Estimates as (kT/h) exp(−barrier/kT), with any zero-point term above, and with no entropy or tunnelling. They are for atoms that already lie as at that end, so the supply of a reactant isn't in them. A barrier under 0.15 eV has none, nor has a path with no top between its ends, or an end that is held or that lies over a dip. The isotope ratio is from the harmonic partition functions of the modes above. An error of 0.1 eV is a factor of 18 at 125 °C, and of 6 at 400 °C.", "forward at 125 °C": {"log10_per_second": {"HSE06": 5.6, "HISS": 4.6, "LC-ωPBE": 4.5, "r²SCAN": 6.2, "r²SCAN+rVV10": 6.2, "RPBE": 5.8}, "spread_in_decades": 1.7, "rate_over_that_with_D_for_every_moving_H": 4.3}, "forward at 400 °C": {"log10_per_second": {"HSE06": 8.8, "HISS": 8.2, "LC-ωPBE": 8.1, "r²SCAN": 9.2, "r²SCAN+rVV10": 9.2, "RPBE": 9.0}, "spread_in_decades": 1.1, "rate_over_that_with_D_for_every_moving_H": 2.6}, "reverse at 125 °C": {"log10_per_second": {"HSE06": 3.2, "HISS": 0.6, "LC-ωPBE": -1.3, "r²SCAN": 3.7, "r²SCAN+rVV10": 4.0, "RPBE": 6.5}, "spread_in_decades": 7.8, "rate_over_that_with_D_for_every_moving_H": 2.2}, "reverse at 400 °C": {"log10_per_second": {"HSE06": 7.4, "HISS": 5.9, "LC-ωPBE": 4.8, "r²SCAN": 7.7, "r²SCAN+rVV10": 7.9, "RPBE": 9.3}, "spread_in_decades": 4.5, "rate_over_that_with_D_for_every_moving_H": 1.7}}, "electrons_in_HSE06": {"gap of GaAs, eV": 1.25, "start": {"iao_charges": {"H258": 0.04, "H259": 0.0, "Ga103": 0.29}, "hirshfeld_spins": {"Ga103": 0.38, "As92": 0.1, "As93": 0.08}, "localised orbitals over the valence edge of GaAs": [{"eV": 0.58, "spin": "up", "filling": 1.0, "largest_shares": {"Ga103": 0.28, "H258": 0.11, "As92": 0.11, "As93": 0.09}}, {"eV": 1.81, "spin": "down", "filling": 0.0, "largest_shares": {"Ga103": 0.14, "H258": 0.05, "As92": 0.05, "As93": 0.04}}]}, "top": {"iao_charges": {"H258": -0.1, "H259": -0.04, "Ga103": 0.42}, "hirshfeld_spins": {"As90": 0.24, "H259": 0.18, "Ga103": 0.1, "Ga82": 0.06}, "localised orbitals over the valence edge of GaAs": [{"eV": -0.16, "spin": "up", "filling": 1.0, "largest_shares": {"As90": 0.19, "H259": 0.12, "H258": 0.07, "As76": 0.06}}, {"eV": 0.92, "spin": "down", "filling": 0.0, "largest_shares": {"As90": 0.2, "H259": 0.19, "H258": 0.07, "Ga82": 0.07}}]}, "end": {"iao_charges": {"H258": -0.16, "H259": -0.11, "Ga103": 0.44}, "hirshfeld_spins": {"As90": 0.42, "Ga98": 0.15}, "localised orbitals over the valence edge of GaAs": [{"eV": 0.21, "spin": "up", "filling": 1.0, "largest_shares": {"As90": 0.32, "H259": 0.16, "Ga98": 0.08, "As77": 0.05}}, {"eV": 1.41, "spin": "down", "filling": 0.0, "largest_shares": {"As90": 0.27, "H259": 0.13, "Ga98": 0.09}}]}}, "ends_in_HSE06": {"start": [{"atom": "H258", "bonds_angstrom": {"H259": 0.773}}, {"atom": "H259", "bonds_angstrom": {"H258": 0.773}}, {"atom": "Ga103", "bonds_angstrom": {"O106": 1.928, "As92": 2.426, "As93": 2.481}, "bond_angles_degrees": [102.7, 112.3, 113.8]}], "end": [{"atom": "H258", "bonds_angstrom": {"Ga103": 1.586}}, {"atom": "H259", "bonds_angstrom": {"Ga98": 1.639, "As90": 1.901}, "bond_angles_degrees": [152.0]}, {"atom": "Ga103", "bonds_angstrom": {"H258": 1.586, "O106": 1.93, "As92": 2.411, "As93": 2.454}, "bond_angles_degrees": [100.5, 102.2, 110.9, 112.9, 114.7, 116.1]}]}, "near_atoms_in_HSE06_angstrom": {"start": {"H259": [0.7, -0.09, 0.44], "H258": [0.78, 0.67, 0.32], "Ga98": [-1.95, -0.5, -0.04], "O110": [-1.51, 0.67, 1.37], "As90": [-0.2, -1.59, -1.67], "Al181": [0.07, 0.78, 2.44], "Ga103": [1.32, 2.71, -0.58], "O105": [2.73, -1.47, 0.24], "O233": [0.05, -1.02, 3.04], "O242": [2.1, 0.54, 2.46], "Ga101": [1.52, -2.83, -0.43], "As89": [-2.94, 1.11, -1.7], "O113": [0.5, -3.34, 1.04], "Al175": [0.92, -2.46, 2.47], "O108": [-3.03, -1.98, 0.54], "As93": [2.67, 1.23, -2.04], "Al200": [3.26, -0.8, 1.86], "O211": [0.61, 2.8, 2.49], "As92": [-0.32, 4.03, -1.79], "O106": [2.39, 4.06, 0.29], "Ga82": [-1.42, -3.07, -3.24], "Al137": [1.51, 4.41, 1.88], "O112": [0.01, 5.18, 0.98], "Ga104": [3.94, 4.87, -0.31]}, "top, those over 0.1 Å from the start": {"H259": [0.0, 0.0, 0.0], "H258": [0.6, 1.2, 0.12], "Ga98": [-1.82, -0.44, 0.05], "O110": [-1.61, 0.77, 1.48], "As90": [-0.11, -1.68, -1.79], "Ga103": [1.32, 2.54, -0.63], "O108": [-2.92, -1.97, 0.54], "O106": [2.36, 3.88, 0.29], "Ga82": [-1.39, -3.15, -3.3], "Ga104": [3.9, 4.76, -0.31]}, "end, those over 0.1 Å from the start": {"H259": [-0.75, -1.11, -0.52], "H258": [0.7, 1.48, 0.38], "Ga98": [-2.07, -0.46, 0.18], "O110": [-1.6, 0.81, 1.47], "As90": [0.16, -1.84, -2.03], "Al181": [0.04, 0.89, 2.45], "Ga103": [1.31, 2.57, -0.61], "Ga101": [1.63, -2.91, -0.42], "O108": [-3.17, -1.97, 0.64], "O106": [2.35, 3.91, 0.3], "Ga82": [-1.4, -3.18, -3.33], "Ga104": [3.92, 4.73, -0.3]}}, "run_times": ["r²SCAN relaxation in our DFT code (257 atoms): 99 s on 16 vCPUs (AMD EPYC).", "r²SCAN single point with a search for lower states in our DFT code, 5 runs (256 to 258 atoms): 109 to 306 s each on 32 vCPUs (AMD EPYC, Intel Xeon).", "sketches of the reaction's routes from a model of springs: 3 s on 2 vCPUs (AMD EPYC).", "searches for saddles and their ends with a learned potential, and not DFT (258 atoms): 57 s on one shared H100.", "r²SCAN single point in our DFT code, 2 runs (258 atoms): 145 to 329 s each on 16 vCPUs (AMD EPYC, Intel Xeon).", "r²SCAN relaxation of a reaction's end in our DFT code, 5 runs (256 to 258 atoms): 232 to 745 s each on 16 vCPUs (AMD EPYC, Intel Xeon).", "r²SCAN elastic band in our DFT code (258 atoms): 1,787 s on 32 vCPUs (AMD EPYC).", "HSE06 relaxation in our DFT code (257 atoms): 25 s on one H200.", "HSE06 single point with a search for lower states in our DFT code (257 atoms): 46 s on one H200.", "HSE06 relaxation of a reaction's end in our DFT code, 3 runs (256 to 258 atoms): 29 to 33 s each on one H100.", "HSE06 elastic band in our DFT code (258 atoms): 285 s on one H100.", "HSE06 single point with a search for lower states in our DFT code, 4 runs (256 to 258 atoms): 60 to 69 s each on one H100.", "HISS single point with a search for lower states in our DFT code, 4 runs (256 to 258 atoms): 69 to 90 s each on one H100.", "HISS single point with a search for lower states in our DFT code (257 atoms): 120 s on one H200.", "RPBE single point with a search for lower states in our DFT code, 5 runs (256 to 258 atoms): 155 to 323 s each on 32 vCPUs (AMD EPYC, Intel Xeon).", "r²SCAN+rVV10 single point with a search for lower states in our DFT code, 5 runs (256 to 258 atoms): 191 to 293 s each on 32 vCPUs (AMD EPYC, Intel Xeon).", "LC-ωPBE single point with a search for lower states in our DFT code, 4 runs (256 to 258 atoms): 107 to 140 s each on one H100.", "LC-ωPBE single point with a search for lower states in our DFT code (257 atoms): 92 s on one H200.", "r²SCAN displacements of hydrogen in our DFT code, 3 runs (258 atoms): 838 to 1,193 s each on 16 vCPUs (AMD EPYC)."]}